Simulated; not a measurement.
{"step": "Al(C2H5)2(dmap)* → Al(C2H5)(dmap)* + C2H5*", "abbreviations": {"dmap": "1-dimethylamino-2-propoxide, C5H12NO"}, "face": "Ni₂Al₃(10-11)", "about": "Part of a network of reactions for the thermal atomic layer deposition of Ni2Al3 on itself. The slab was cut from the crystal at rev-vdW-DF2's lattice (a = 4.023, c = 4.895 Å), and is 8.5 Å thick, with its lowest 56% of atoms held and Al outermost. In rev-vdW-DF2 it had the lowest surface energy of 27 endings of 9 low-index faces that aren't polar, each in its smallest cell, at chemical potentials midway between those of the film's equilibria with its two neighbouring solids. In rev-vdW-DF2's tests of this slab with Cl, CO and an adatom, a finer k-mesh than the energies' moved an energy of adsorption by up to 0.01 eV (0.9%), a wider cell (where the site was the same) by 0.01 eV (0.9%), and more held layers by 0.04 eV (2.9%), where the percentages are of those energies' mean size.", "method": "Plane-wave PAW DFT in our DFT code. rev-vdW-DF2 made the structures and vibrations, from starts that learned potentials proposed, and r²SCAN+rVV10, optB88-vdW and RPBE are single points on those structures. optB88-vdW is close kin to rev-vdW-DF2, so their agreement shows little, and RPBE has no dispersion, so it binds large fragments too weakly. A star marks what is adsorbed. Each fragment is alone in its cell on a clean face, where a film that grows is crowded and rough. Energies are electronic, with no zero-point energy unless they say so. The slab is Al96Ni48, with its lowest 80 atoms held, in a cell of 1.93 nm² by 27.5 Å, with a dipole correction. Its k-mesh is 2×2 shifted for structures and 3×3 for energies, which are extrapolated from a Gaussian smearing of 0.2 eV. Each energy had a search for lower electronic states. rev-vdW-DF2's also tested for a magnet, and the other methods have spin only where it found one. Wavenumbers are with the slab held still, so by the reduced mass the stretch of a bond to one of its atoms is too low, by up to about half where that atom is much the lighter. Reactants and products are each at their lowest found, and apart, from runs that aren't among those timed here. Free molecules and solids were relaxed in rev-vdW-DF2 too, in cells and meshes of their own, and each method has one cutoff for them and the slab. Atoms count as bonded within 1.22 times the sum of their covalent radii plus 0.1 Å, and hollows of different stacking aren't told apart.", "search": "The learned potential PET-MAD began 18 scans and 40 guesses with the bonds half made, and refined the lowest, which it also tried at 24 other places. Another learned potential climbed from 32 copies of the lowest tops. A second search began from a low pose of Al(C2H5)2(dmap)* that DFT had relaxed. DFT tried 7 of the lowest paths, and a lower one may exist. Moves between sites and conformers are taken to be faster than the step. One calculator jumped between all these structures, which is the likely cause of any warning on its trajectory's energy.", "known_errors": ["Against 15 barriers of small molecules on Ru, Rh, Ir and NiAl, derived from measurements (three are those of functionals that match molecular beams, one of them RPBE), the mean absolute error was 0.41 eV (46% of the mean size) in rev-vdW-DF2, 0.50 (55%) in r²SCAN+rVV10, 0.35 (39%) in optB88-vdW and 0.16 (18%) in RPBE. On average rev-vdW-DF2 put the 7 from the gas 0.56 eV (77%) too low, the 5 splittings on the surface 0.29 eV (31%) too low and the 3 recombinations 0.28 eV (22%) too high. In rev-vdW-DF2, 29 differences between them of over 0.2 eV (0.87 on average) were 58% off, and 86% had the right sign. So rev-vdW-DF2 missed our pass mark (0.2 eV and 25%, with differences under 50% off and 85% right in sign). RPBE met it. Trends between faces are barely tested. No measured case had a halogen, a precursor or a large ligand, or was on Mo or a silicide.", "In all 26 whole reactions that were checked against tabulated enthalpies (of metal halides, carbonyls and RuO₄), all four methods put the way from the gaseous precursor to the film too far uphill, by a mean 1.6 to 1.9 eV a molecule (47% to 57% of the mean size). Their spread doesn't show this error, and how it's shared among the steps is unknown.", "A random 162 steps were searched again on PET-MAD alone, about three times as hard and from another seed. In rev-vdW-DF2 its top was over 0.1 eV lower (about 14% of a typical barrier) in 24, and that much higher in 11. Only 10 of the lower ones were converged saddles that lead to the products, and those were at most 0.5 eV lower.", "As a test of the program alone, VASP made r²SCAN+rVV10 single points on the same structures for 1099 steps of smaller fragments without spin. Its barriers differed from our DFT code's by a mean 0.004 eV (0.6% of their mean size), and by at most 0.03."], "outcome": "In DFT a rough band between a minimum of the reactants and one of the products showed no saddle above both, so the top is the highest minimum on it.", "top_above_the_reactants_eV": {"rev-vdW-DF2": 0.39, "r²SCAN+rVV10": 0.4, "optB88-vdW": 0.42, "RPBE": 0.5, "range": "0.11 eV, 26% of their mean size (0.03 eV without RPBE)"}, "top_above_the_free_molecule_eV": {"rev-vdW-DF2": -1.57, "r²SCAN+rVV10": -1.66, "optB88-vdW": -1.64, "RPBE": 0.21, "range": "1.87 eV, 147% of their mean size (0.09 eV without RPBE)", "signs": "differ, but only by RPBE's"}, "reaction_energy_eV": {"rev-vdW-DF2": -0.62, "r²SCAN+rVV10": -0.64, "optB88-vdW": -0.63, "RPBE": -0.89, "range": "0.27 eV, 39% of their mean size (0.02 eV without RPBE)", "signs": "agree"}, "rates": {"about": "By transition-state theory, at kT/h over the highest in free energy of the top and the two sides, with no tunnelling, diffusion or count of equivalent paths. Where two fragments meet, a constant is per site, and is to be multiplied by both coverages. The adsorbate's atoms vibrate harmonically on a rigid slab, with imaginary modes and those under 50 cm⁻¹ raised to that, which understates the entropy of what is loosely bound.", "°C": [200, 300, 400], "forward": {"rev-vdW-DF2_zero_point_change_to_the_top_eV": 0.0, "rev-vdW-DF2_prefactor_over_the_top_at_300_°C_per_s": "8.4e+12", "log10_rate_constant_per_s": {"rev-vdW-DF2": [8.7, 9.5, 10.1], "r²SCAN+rVV10": [8.6, 9.5, 10.0], "optB88-vdW": [8.4, 9.3, 9.9], "RPBE": [7.6, 8.6, 9.3], "range": [1.1, 0.9, 0.8], "range_without_RPBE": [0.3, 0.2, 0.2]}}, "backward": {"rev-vdW-DF2_zero_point_change_to_the_top_eV": -0.01, "rev-vdW-DF2_prefactor_over_the_top_at_300_°C_per_s": "5.1e+12", "log10_rate_constant_per_s": {"rev-vdW-DF2": [1.9, 3.9, 5.2], "r²SCAN+rVV10": [1.7, 3.7, 5.1], "optB88-vdW": [1.5, 3.5, 5.0], "RPBE": [-2.1, 0.5, 2.4], "range": [4.0, 3.4, 2.8], "range_without_RPBE": [0.4, 0.4, 0.2]}}, "from_the_gas": {"about": "Of an ideal gas that is trapped at every collision, and then either leaves or takes this step, on 15 sites a nm².", "collisions_per_site_and_s_at_10_Pa": [5900.0, 5400.0, 4900.0], "log10_chance_per_collision": {"rev-vdW-DF2": [0.0, 0.0, 0.0], "r²SCAN+rVV10": [0.0, 0.0, 0.0], "optB88-vdW": [0.0, 0.0, 0.0], "RPBE": [-8.4, -7.8, -7.4], "range": [8.4, 7.8, 7.4], "range_without_RPBE": [0.0, 0.0, 0.0]}}}, "in_rev-vdW-DF2": {"apart": {"Al(C2H5)2(dmap)*": "Al to 2 Al; O to 1 Al; N to 1 Al", "Al(C2H5)(dmap)*": "Al to 2 Al; O to 1 Al", "C2H5*": "C to 1 Al"}, "along_the_path": {"before": {"eV_against_the_top_on_the_structures_mesh": -0.4, "parting_Al1–C9_Å": 2.01, "bonded": "Al to 2 Al; O to 1 Al; N to 1 Al"}, "top": {"eV_against_the_top_on_the_structures_mesh": 0.0, "parting_Al1–C9_Å": 2.95, "bonded": "Al to 4 Al; C to 1 Al; O to 1 Al; N to 1 Al"}, "after": {"eV_against_the_top_on_the_structures_mesh": 0.0, "parting_Al1–C9_Å": 2.95, "bonded": "Al to 4 Al; C to 1 Al; O to 1 Al; N to 1 Al"}}, "at_the_top": {"bonds_to_the_slab_Å": {"Al1–Al(s)": [2.64, 2.65, 2.88, 3.03], "C9–Al(s)": [2.1], "O22–Al(s)": [1.88], "N26–Al(s)": [2.33]}, "own_bonds_Å": {"Al1–C2": 1.99, "C2–C5": 1.54, "C9–C12": 1.53, "C16–C20": 1.52, "Al1–O22": 1.89, "C20–O22": 1.44, "C20–C23": 1.53, "C23–N26": 1.49, "N26–C27": 1.48, "N26–C31": 1.48}, "bader_charge_e": -1.32, "bader_charges_e": {"Al1": 1.25, "C2": -0.64, "C5": 0.03, "C9": -0.6, "C12": 0.01, "C16": 0.02, "C20": 0.47, "O22": -1.47, "C23": 0.28, "N26": -1.07, "C27": 0.28, "C31": 0.28}, "work_function_eV": {"clean": 3.88, "with_it": 3.25}, "largest_move_of_a_slab_atom_Å": 0.3, "wavenumbers_cm-1": "51 61 67 71 78 83 93 101 111 121 131 141 176 196 209 210 224 231 234 243 256 280 300 306 342 398 408 433 449 464 505 567 573 587 602 818 854 861 893 907 921 921 927 979 982 983 996 1041 1072 1088 1116 1133 1143 1157 1162 1182 1210 1212 1274 1298 1341 1342 1357 1359 1370 1384 1389 1399 1406 1408 1414 1423 1428 1431 1436 1439 1440 1446 1447 1449 2843 2877 2889 2890 2899 2900 2905 2907 2914 2939 2940 2947 2958 2958 2970 2970 2972 2998 3003 3015 3028 3032", "structure_Å": "Al1 0.00 0.00 2.04; C2 0.37 -0.64 3.89; H3 -0.59 -0.85 4.40; H4 0.86 0.16 4.47; C5 1.25 -1.90 3.89; H6 2.22 -1.71 3.41; H7 0.77 -2.72 3.33; H8 1.45 -2.27 4.91; C9 1.69 2.40 2.32; H10 0.87 2.07 2.98; H11 1.69 3.50 2.43; C12 3.01 1.83 2.85; H13 3.12 0.76 2.61; H14 3.88 2.34 2.40; H15 3.11 1.95 3.94; C16 -1.65 2.40 4.13; H17 -1.10 1.63 4.69; H18 -2.43 2.81 4.79; H19 -0.96 3.21 3.87; C20 -2.29 1.82 2.88; H21 -2.84 2.63 2.36; O22 -1.28 1.39 1.94; C23 -3.24 0.66 3.17; H24 -2.79 -0.28 2.81; H25 -3.41 0.56 4.26; N26 -4.58 0.79 2.52; C27 -5.31 1.93 3.13; H28 -6.32 1.98 2.70; H29 -4.80 2.87 2.91; H30 -5.38 1.78 4.22; C31 -5.32 -0.45 2.86; H32 -5.37 -0.57 3.96; H33 -6.34 -0.40 2.46; H34 -4.82 -1.32 2.43; Al(s) -1.06 -1.32 0.02; Al(s) 1.28 2.11 0.29; Al(s) -1.48 1.49 0.07; Al(s) 1.62 -0.58 0.02; Al(s) -4.51 1.04 0.21"}}, "notes": ["Whatever has over nine atoms other than H is in a wider cell than the rest. Each energy is taken against its own cell's clean slab.", "Another path has a saddle in rev-vdW-DF2, at +0.15 eV from this top.", "No barrier was sought between the gas and its adsorbed state."], "run_times": ["a search for a fragment's poses with the learned potential PET-MAD (178 atoms): 2,500 s on 16 vCPUs (Intel Xeon).", "a search for a step's saddles with the learned potential PET-MAD, 2 runs (178 atoms): 2,548 to 2,850 s each on 16 vCPUs (AMD EPYC, Intel Xeon).", "rev-vdW-DF2 search for a saddle and its ends in our DFT code, with the learned potential PET-MAD choosing the steps, 3 runs (178 atoms): 1,124 to 3,245 s each on 16 vCPUs (AMD EPYC, Intel Xeon).", "rev-vdW-DF2 relaxation of a slab in our DFT code (144 atoms): 128 s on 16 vCPUs (Intel Xeon).", "rev-vdW-DF2 single point on a slab in our DFT code, with a search for lower electronic states, 2 runs (144 atoms): 99 to 707 s each on 16 vCPUs (AMD EPYC, Intel Xeon).", "r²SCAN+rVV10 single point on a slab in our DFT code, with a search for lower electronic states, 2 runs (144 to 178 atoms): 323 to 380 s each on 16 vCPUs (AMD EPYC, Intel Xeon).", "optB88-vdW single point on a slab in our DFT code, with a search for lower electronic states, 2 runs (144 to 178 atoms): 102 to 159 s each on 16 vCPUs (AMD EPYC, Intel Xeon).", "RPBE single point on a slab in our DFT code, with a search for lower electronic states, 2 runs (144 to 178 atoms): 76 to 131 s each on 16 vCPUs (AMD EPYC, Intel Xeon).", "searches for saddles and their ends with a learned potential, and not DFT (178 atoms): 19 s on one shared H100.", "a run of our DFT code that needed more memory (178 atoms): 345 s on 16 vCPUs (AMD EPYC).", "rev-vdW-DF2 single point on a slab in our DFT code, with a search for lower electronic states (178 atoms): 321 s on 32 vCPUs (AMD EPYC).", "rev-vdW-DF2 force constants of an adsorbate by finite differences in our DFT code, 6 runs (178 atoms): 1,361 to 4,633 s each on 16 vCPUs (AMD EPYC, Intel Xeon)."]}